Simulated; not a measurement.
{"formula": "Cu2(SeO3)2·H2O", "space_group": "P2_1/c", "property": "effective masses", "method": {"name": "r²SCAN without spin–orbit coupling or phonons, as the bare bands' conductivity masses, averaged over each edge's carriers at 300 K", "program": "The DFT code and BoltzTraP2 26.3.1"}, "notes": ["A carrier's mass is the harmonic mean over directions.", "The distance to the next band is the least at one k-point, among the states within 0.1 eV of the edge.", "A density-of-states mass is that of one band with both spins which would hold as many carriers.", "The moments are held in their order, which a real crystal may have lost at 300 K. Another order, even of nearly the same energy, can halve or double a heavy mass.", "Coordinates of k are in the reciprocal axes of the conventional cell.", "The remaining notes are on the crystal's structure and ground state.", "r²SCAN binds monovalent Cu in oxides too weakly against divalent Cu and the metal, by about 0.1 eV for each Cu atom in our test against measurement. So it makes Cu₂O unstable against CuO and Cu, though the real one is stable.", "r²SCAN can choose the wrong magnetic order, or give one to a crystal that really has none."], "caution": "Some of these results are doubtful; see the notes after them.", "values": {"electron_mass_mₑ": 8.3, "electron_masses_by_direction_mₑ": {"at 9° from the normal to the ab plane": 4.8, "at 9° from a": 10, "along b": 17}, "electron_density_of_states_mass_mₑ": 4.1, "effective_density_of_conduction_states_at_300_K_per_cm3": 2.1e+20, "conduction_bottom_at": "zone-boundary point k = (0.5, 0, 0)", "distance_to_the_next_conduction_band_of_its_spin_eV": 0.0, "distance_to_the_conduction_bottom_of_the_other_spin_eV": 0.21, "hole_mass_mₑ": 7.2, "hole_masses_by_direction_mₑ": {"at 2° from c": 2.9, "along b": 27, "at 2° from the normal to the bc plane": 30}, "hole_density_of_states_mass_mₑ": 4.7, "effective_density_of_valence_states_at_300_K_per_cm3": 2.5e+20, "valence_top_at": "zone-boundary point k = (0, 0.5, 0)", "distance_to_the_next_valence_band_of_its_spin_eV": 0.01, "distance_to_the_valence_top_of_the_other_spin_eV": 0.31}, "structure": {"cell": {"a": 8.442, "b": 7.461, "c": 10.501, "beta": 111.07}, "sites": [["Cu", "4e", 0.075, 0.1995, 0.0234], ["Cu", "4e", 0.3441, 0.2059, 0.3911], ["H", "4e", 0.1679, 0.5817, 0.105], ["H", "4e", 0.2733, 0.7547, 0.0787], ["Se", "4e", 0.0589, 0.5989, 0.7855], ["Se", "4e", 0.4858, 0.0612, 0.1686], ["O", "4e", 0.0299, 0.0193, 0.8788], ["O", "4e", 0.1214, 0.1248, 0.6729], ["O", "4e", 0.1284, 0.1, 0.3691], ["O", "4e", 0.1616, 0.6976, 0.0589], ["O", "4e", 0.3221, 0.1805, 0.0518], ["O", "4e", 0.3964, 0.0192, 0.2861], ["O", "4e", 0.4594, 0.648, 0.5953]], "relaxed_in": "r²SCAN", "starting_structure": "a measured one from the Crystallography Open Database"}, "ground_state": {"method": "r²SCAN", "program": "dft", "energy_above_hull_meV_per_atom": 1, "magnetic_order": "ferrimagnetic", "kind_of_order_is_decided_in_this_method": false}, "notes_on_the_results": {"notes": ["The gap of these bands, 1.10 eV, is well under HSE06's, 3.66, but HSE06 can overstate the gaps of such compounds, so either may be the nearer.", "The remaining notes are on the crystal's structure and ground state.", "The magnetic order is undecided, since the lowest states are too close to rank with confidence.", "The gap depends on the order: in r²SCAN and on the same k-points, another state, with opposed spins and no net moment, has a gap that is 0.18 eV wider.", "Without a U, the gap in r²SCAN of a compound with moments on an open d shell can be several times too narrow."], "on_the_method": {"known_error": "We have no test on magnets or on bands as narrow as its electrons' and holes', whose masses depend strongly on the functional, and whose real carriers often hop as small polarons."}}, "run_times": {"this_property": ["r²SCAN single point with band energies, 7 runs (52 atoms, 72 k-points, spin-polarised): from 1.8 min (bands at 33 k-points) to 6.2 min (bands at 223 k-points) on 16 vCPUs (AMD EPYC), summing to 31 min.", "BoltzTraP2, band interpolation and Boltzmann transport (52 atoms, 15 bands, 338 irreducible k-points): 5 s on 4 vCPUs (AMD EPYC).", "Together these used 8.2 vCPU-hours."]}}